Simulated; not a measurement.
{"formula": "TaVI6", "space_group": "P-31m", "property": "refractive index and optical absorption", "method": {"name": "r²SCAN+U+rVV10 by independent particles, moved to HSE06's gap, without excitons, local fields, phonons or spin–orbit coupling", "program": "dft", "known_error": "In our test on PbTe, whose gap spin–orbit coupling nearly closes, this method falsely made it a solar cell of 28% efficiency."}, "notes": ["Spin–orbit coupling, which is left out, may change the gap and this spectrum.", "HSE06 can hold up moments and open a false gap in a compound that is really a metal, as many with one d electron or a mixed valence are.", "The onsets share the error of HSE06's gap. In our tests on 44 magnetic insulators of 3d metals, HSE06 missed the measured gap, mostly an edge of absorption, by 0.7 eV on average, and was usually too wide.", "Coordinates of k are in the reciprocal axes of the conventional cell.", "The remaining notes are on the crystal's structure and ground state.", "The ground state's two gaps alone don't show whether spin–orbit coupling has inverted the bands.", "The magnetic orders were compared without spin–orbit coupling, which is strong on Ta, and can change which is lowest.", "r²SCAN+U+rVV10 can choose the wrong magnetic order, or give one to a crystal that really has none."], "caution": "Some of these results are doubtful; see the notes after them.", "values": {"refractive_index_at_long_wavelengths": 2.57, "electronic_permittivity": 6.59, "refractive_index_at_589_nm": 2.76, "refractive_index_at_589_nm_by_polarisation": {"across c": 2.61, "along c": 3.03}, "birefringence_at_long_wavelengths": 0.156, "birefringence_at_589_nm": 0.428, "abbe_number": null, "onset_of_direct_absorption_at_1_per_μm_eV": 0.81, "onset_above_band_gap_eV": 0.04, "onset_of_direct_absorption_at_10_per_μm_eV": 2.61, "direct_absorption_at_589_nm_per_μm": 0.86, "efficiency_of_an_ideal_solar_cell_0.5_μm_thick_by_direct_absorption_percent": 18.1}, "structure": {"cell": {"a": 7.143, "c": 6.531}, "sites": [["Ta", "1a", 0, 0, 0], ["V", "1b", 0, 0, 0.5], ["I", "6k", 0.3201, 0, 0.2449]], "relaxed_in": "r²SCAN+U+rVV10 (U = 1 eV on V)", "starting_structure": "a calculated one, made by putting other elements into a structure from the Materials Project or the Crystallography Open Database and relaxing it with the learned potential PET-OMat"}, "ground_state": {"method": "r²SCAN+U+rVV10", "program": "dft", "energy_above_hull_meV_per_atom": 30, "magnetic_order": "ferrimagnetic", "kind_of_order_is_decided_in_this_method": false}, "notes_on_the_results": {"notes": ["Spin–orbit coupling takes much of r²SCAN+U+rVV10's gap, so this spectrum, which lacks it, may be far from the real one.", "Every transition is moved up by 0.63 eV, which makes the least direct gap 0.81 eV, as in HSE06. The band gap in HSE06 is 0.77 eV, and without phonons nothing is absorbed between the two.", "The transition across r²SCAN+U+rVV10's least direct gap, at a point near k = (0.35, 0.28, 0.47), is weak: its Kane energy 2|p|²/m is 0.03 eV, as a mean over polarisations (0.05 across c and 0.00 along c). The first transition at that point whose mean Kane energy is 1 eV or more lies 1.96 eV higher.", "The polarisations' onsets lie close together: their spread, from where one reaches 1 per μm to where all do, is 0.02 eV.", "Up to 8 eV, the mean ε₂, smoothed by 0.1 eV, has peaks of 2.4 at 0.9 eV, 5.5 at 3.0 eV, 3.2 at 4.7 eV and 4.9 at 5.7 eV.", "Light of 589 nm lies above the direct gap, so the index there is the real part of a complex one, which we haven't tested and which can change fast with the wavelength. The mean index rises by 0.4949 from 656 to 486 nm, for an Abbe number of 3.6, which doesn't count, since the crystal absorbs at or near those wavelengths.", "Sunlight (AM1.5G) offers 56.3 mA/cm² above the band gap of 0.77 eV, of which a film 500 nm thick on a mirror, with no reflection at its front, absorbs 40.8. With only the radiative loss of a perfect absorber with that gap, a film's efficiency would be 18.1%. That is as uncertain as the absorption near the edge.", "The shift exceeds the gap that it corrects, so the strength of the absorption near the edge is uncertain. Where that absorption is strong, the index is uncertain too, even at long wavelengths. In a magnet one shift for all transitions is crude, and those within an ion's own shell, which colour many such crystals, are missing. Local fields would lower the index and the absorption most for light polarised perpendicular to its chains. If p, d or f levels of I form a band edge, spin–orbit coupling mixes them, which can brighten a weak or forbidden transition, though not one that parity forbids.", "The remaining notes are on the crystal's structure and ground state.", "The magnetic order is undecided, since the lowest states are too close to rank with confidence.", "The crystal has moments on Ta, which has no U, and in our tests on such compounds so narrow a gap in r²SCAN+U+rVV10 was typically a seventh of HSE06's."]}, "run_times": {"this_property": ["HSE06 single point with band energies, 3 runs (8 atoms, 36 k-points, spin-polarised): from 68 s (bands at 6 k-points) to 79 s (bands at 5 k-points) on 16 vCPUs (Intel Xeon), summing to 3.6 min.", "PBEsol+U single point, 2 runs (8 atoms, 12 k-points, spin-polarised): 12 to 13 s each on 4 vCPUs (Intel Xeon).", "PBEsol+U search for the lowest filling of the orbitals (8 atoms, 12 k-points, spin-polarised, light settings): 54 s on 4 vCPUs (Intel Xeon).", "r²SCAN+U+rVV10 single point with independent-particle optics (8 atoms, 192 k-points, 125 bands, k·p interpolation between the k-points, spin-polarised): 63 s on 16 vCPUs (Intel Xeon).", "r²SCAN+U+rVV10 single point with independent-particle optics (8 atoms, 192 k-points, 1 k-point for the optics, 22 empty bands, spin-polarised): 50 s on 16 vCPUs (Intel Xeon).", "Together these used 93 vCPU-minutes."]}}